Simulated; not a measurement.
{"formula": "Na3Li3HgBr8", "space_group": "R-3m", "property": "band gap", "method": {"name": "HSE06, without phonons or spin–orbit coupling, but for the values that name the coupling", "program": "dft", "known_error": "In our tests on 150 semiconductors to which it gave 1 to 4 eV, HSE06 missed the measured gap by 0.3 eV on average, and was up to about 1 eV too narrow in ionic ones."}, "notes": ["The change that spin–orbit coupling makes to the gap is from HSE06 made self-consistent with it.", "Coordinates of k are in the reciprocal axes of the conventional cell."], "structure": {"cell": {"a": 7.968, "c": 19.994}, "sites": [["Na", "9d", 0.5, 0, 0.5], ["Li", "9e", 0.5, 0, 0], ["Hg", "3a", 0, 0, 0], ["Br", "6c", 0, 0, 0.2561], ["Br", "18h", 0.1629, 0.8371, 0.5885]], "relaxed_in": "r²SCAN+rVV10", "starting_structure": "a calculated one from the Alexandria database"}, "values": {"band_gap_eV": 2.99, "gap_type": "direct", "valence_top_at": "Γ", "conduction_bottom_at": "Γ", "least_direct_gap_eV": 2.99, "band_gap_with_spin_orbit_eV": 2.95, "least_direct_gap_with_spin_orbit_eV": 2.95}, "ground_state": {"method": "r²SCAN+rVV10", "program": "dft", "energy_above_hull_meV_per_atom": 14, "band_gap_eV": 2.29, "band_gap_with_spin_orbit_eV": 2.25, "magnetic_order": "none"}, "notes_on_the_results": {"notes": ["The valence bands are as high at the zone-boundary point k = (0, 0.5, 1), to within 0.01 eV."]}, "run_times": {"this_property": ["HSE06 single point with band energies (15 atoms, 3×3×3 k-mesh, bands at 3 k-points): 28 s on 16 vCPUs (Intel Xeon).", "HSE06 single point (15 atoms, 16 k-points): 9 s on 16 vCPUs (Intel Xeon).", "HSE06+SOC single point (15 atoms, 16 k-points): 93 s on 16 vCPUs (Intel Xeon).", "Together these used 35 vCPU-minutes."]}}